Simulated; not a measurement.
{"formula": "Hf5Ge2Sb2", "space_group": "Cmce", "property": "Mössbauer parameters", "of": {"nucleus": "121Sb"}, "method": {"name": "r²SCAN", "program": "dft", "known_error": "In our tests its isomer shifts missed 16 measured ones by 0.5 mm/s on average, and its quadrupole couplings missed 83 measured ones of various elements, three of them Sb's, by 10% in the median."}, "notes": ["The parameters are for atoms at rest. Velocities are for the γ ray of 37.13 keV. The coupling is eQVzz, for the ground level's tabulated quadrupole moment Q of −543 mb (Stone, IAEA, INDC(NDS)-0833, 2021).", "The isomer shift is against InSb, from the density at the nucleus by a straight line that is fitted to the measured shifts of 16 sites. In our tests that line put InSb itself at +0.47 mm/s, and not at zero. How well it ranks similar crystals hasn't been tested.", "Spin–orbit coupling is left out, which can move the gradients at and beside Hf and Sb. In our tests it moved some heavy elements' by next to nothing, and Bi's in Bi₂Se₃ by over half."], "structure": {"cell": {"a": 14.078, "b": 7.289, "c": 7.237}, "sites": [["Hf", "4a", 0, 0, 0], ["Hf", "16g", 0.1265, 0.1605, 0.3349], ["Ge", "8f", 0, 0.1339, 0.6318], ["Sb", "8d", 0.2061, 0, 0]], "relaxed_in": "r²SCAN", "starting_structure": "a calculated one from the Alexandria database"}, "values": {"sites": {"Sb": {"isomer_shift_mm_per_s": 1.91, "quadrupole_coupling_mm_per_s": -2.99, "Vzz_1e21_V_per_m2": 6.81, "asymmetry": 0.41, "Vzz_axis": "at 86° to its shortest bond (to Hf)"}}}, "ground_state": {"method": "r²SCAN", "program": "dft", "energy_above_hull_meV_per_atom": 11, "magnetic_order": "none"}, "notes_on_the_results": {"notes": ["By Löwdin's projections, Sb's valence shell holds 1.45 s and 3.68 p electrons, of which the p orbital along the axis of Vzz holds 1.20 electrons, and the two across it 1.24 each on average. These counts move charge from anions to cations, so they compare only between sites with like neighbours, and to about 0.03 electron. In our tests an imbalance of under 0.2 electron followed the gradient poorly. In a few test crystals an s electron was worth about −19 mm/s of shift, and a p electron +1."]}, "run_times": {"this_property": ["r²SCAN single point with electric field gradients, 2 runs (18 atoms): 35 s (256 k-points) and 54 s (560 k-points) on 16 vCPUs (Intel Xeon).", "r²SCAN single point (18 atoms, 256 k-points): 57 s on 16 vCPUs (Intel Xeon).", "Together these used 39 vCPU-minutes."]}}